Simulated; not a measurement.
{"material": "amorphous B₀.₈Mg₀.₂O₁.₂N₀.₁₃ on GaN", "family": "amorphous insulators on GaN and silicon carbide", "design": {"channel": "GaN", "host": "B", "guest": "Mg", "share": 0.2, "nitrogen": 0.1}, "what": "one periodic stack of amorphous B₀.₈Mg₀.₂O₁.₂N₀.₁₃ and GaN(0001), with two interfaces", "formula": "Ga120Mg12B49H18N129O81", "method": "Quenched from the melt with the learned potential PET-MAD, and partly relaxed in r²SCAN with the channel's inner planes held. The barriers use this stack's line-up, HSE06 edges for the channel, and dielectric-dependent PBE0 edges for the vibrating glass. The channel is two mirrored halves, whose backs are capped with hydrogen and face each other across a gap.", "check_against_measurements": {"summary": "Barriers for holes were compared with 18 photoemission values from three groups, mostly of simple oxides on GaN. A change of insulator within one group's values was 0.63 eV off, against 1.03 eV for predicting no change, but among the metal oxides alone it was hardly better than predicting no change. Barriers for electrons failed the same check (1.6 eV off, no better than no change), and oxynitrides, the interface's own dipole and the other properties are unchecked.", "properties": {"barrier for holes": {"bar": "missed, with an error in a change of 0.63 eV, where 0.5 was allowed and predicting no change gives 1.03", "least_change_taken_as_resolved": "0.65 eV"}}, "failed": {"barrier for electrons": "an error in a change of 1.63 eV, against a bar of 0.50 and 1.60 for predicting no change"}}, "known_limit": "Against 12 measured cases on GaN and SiC, ten of this method's conduction edges were within about 0.8 eV, as often high as low. MgO's was about 3 eV too low, and that of an oxide of Al and Ti 1.5 eV too high. So a change in the barrier for electrons between insulators was no better than predicting none.", "caveats": ["By our own rule, a cell is partly crystallised if its cations' strongest Bragg peak is over half a perfect crystal's. Glassy ones have 0.15 to 0.4 of it, and some lie between.", "The hybrid's gaps of these glasses can miss those of real films by about 2 eV either way. Silica's is 9.9 eV against a measured 8.9 (Afanas'ev and Stesmans, 2000), and MgO's barriers on GaN are 2.3 eV for holes and 0.1 for electrons, against a measured 1.2 and 2.8 (Supardan and colleagues, 2019)."], "quench_ps": 13.8, "partly_crystallised": false, "strongest_bragg_peak_of_the_cations": 0.117, "barriers_ev": {"electrons": 4.822, "holes": 0.257}, "r2scan_gap_at_one_k_point_ev": 0.124, "largest_force_left_ev_angstrom": 0.328, "structure_from_learned_potential": {"lattice_angstrom": [[9.567, 5.524, 0.0], [-9.567, 5.524, 0.0], [0.0, 0.0, 50.768]], "sites_fractional": [["Ga", 0.0053, 0.4997, 0.5516], ["Ga", 0.1785, 0.8362, 0.5497], ["Ga", 0.0036, 0.9981, 0.5501], ["Ga", 0.1538, 0.3213, 0.5534], ["Ga", 0.3371, 0.6593, 0.5535], ["Ga", 0.3371, 0.1777, 0.5539], ["Ga", 0.5056, 0.5004, 0.5512], ["Ga", 0.6736, 0.838, 0.5534], ["Ga", 0.5029, 0.9976, 0.5535], ["Ga", 0.6635, 0.3265, 0.5546], ["Ga", 0.8389, 0.6677, 0.5517], ["Ga", 0.833, 0.1701, 0.5493], ["N", 0.1746, 0.6674, 0.5399], ["N", 0.3407, 0.0098, 0.5411], ["N", 0.1687, 0.1659, 0.5395], ["N", 0.3291, 0.4888, 0.5408], ["N", 0.5023, 0.829, 0.5408], ["N", 0.5047, 0.3332, 0.5396], ["N", 0.6733, 0.6703, 0.541], ["N", 0.8385, 0.0021, 0.5393], ["N", 0.6633, 0.1638, 0.5395], ["N", 0.8334, 0.4972, 0.542], ["N", 0.0039, 0.8295, 0.5387], ["N", 0.0015, 0.3348, 0.5382], ["Ga", 0.1682, 0.6664, 0.5012], ["Ga", 0.3355, 0.0029, 0.5018], ["Ga", 0.1678, 0.1675, 0.5013], ["Ga", 0.3318, 0.4979, 0.502], ["Ga", 0.5002, 0.8326, 0.502], ["Ga", 0.5005, 0.3325, 0.5015], ["Ga", 0.6675, 0.6676, 0.5016], ["Ga", 0.8338, 1.0, 0.501], ["Ga", 0.6654, 0.1663, 0.5013], ["Ga", 0.8327, 0.4988, 0.502], ["Ga", 0.0002, 0.8327, 0.5006], ["Ga", 0.0011, 0.3336, 0.5005], ["N", 0.0, 0.5, 0.4889], ["N", 0.1667, 0.8333, 0.4889], ["N", 0.0, 0.0, 0.4889], ["N", 0.1667, 0.3333, 0.4889], ["N", 0.3333, 0.6667, 0.4889], ["N", 0.3333, 0.1667, 0.4889], ["N", 0.5, 0.5, 0.4889], ["N", 0.6667, 0.8333, 0.4889], ["N", 0.5, 0.0, 0.4889], ["N", 0.6667, 0.3333, 0.4889], ["N", 0.8333, 0.6667, 0.4889], ["N", 0.8333, 0.1667, 0.4889], ["Ga", 0.0, 0.5, 0.4503], ["Ga", 0.1667, 0.8333, 0.4503], ["Ga", 0.0, 0.0, 0.4503], ["Ga", 0.1667, 0.3333, 0.4503], ["Ga", 0.3333, 0.6667, 0.4503], ["Ga", 0.3333, 0.1667, 0.4503], ["Ga", 0.5, 0.5, 0.4503], ["Ga", 0.6667, 0.8333, 0.4503], ["Ga", 0.5, 0.0, 0.4503], ["Ga", 0.6667, 0.3333, 0.4503], ["Ga", 0.8333, 0.6667, 0.4503], ["Ga", 0.8333, 0.1667, 0.4503], ["N", 0.1667, 0.6667, 0.4377], ["N", 0.3333, 1.0, 0.4377], ["N", 0.1667, 0.1667, 0.4377], ["N", 0.3333, 0.5, 0.4377], ["N", 0.5, 0.8333, 0.4377], ["N", 0.5, 0.3333, 0.4377], ["N", 0.6667, 0.6667, 0.4377], ["N", 0.8333, 1.0, 0.4377], ["N", 0.6667, 0.1667, 0.4377], ["N", 0.8333, 0.5, 0.4377], ["N", 0.0, 0.8333, 0.4377], ["N", 1.0, 0.3333, 0.4377], ["Ga", 0.1667, 0.6667, 0.3992], ["Ga", 0.3333, 1.0, 0.3992], ["Ga", 0.1667, 0.1667, 0.3992], ["Ga", 0.3333, 0.5, 0.3992], ["Ga", 0.5, 0.8333, 0.3992], ["Ga", 0.5, 0.3333, 0.3992], ["Ga", 0.6667, 0.6667, 0.3992], ["Ga", 0.8333, 1.0, 0.3992], ["Ga", 0.6667, 0.1667, 0.3992], ["Ga", 0.8333, 0.5, 0.3992], ["Ga", 0.0, 0.8333, 0.3992], ["Ga", 1.0, 0.3333, 0.3992], ["N", 0.0, 0.5, 0.3866], ["N", 0.1667, 0.8333, 0.3866], ["N", 0.0, 0.0, 0.3866], ["N", 0.1667, 0.3333, 0.3866], ["N", 0.3333, 0.6667, 0.3866], ["N", 0.3333, 0.1667, 0.3866], ["N", 0.5, 0.5, 0.3866], ["N", 0.6667, 0.8333, 0.3866], ["N", 0.5, 0.0, 0.3866], ["N", 0.6667, 0.3333, 0.3866], ["N", 0.8333, 0.6667, 0.3866], ["N", 0.8333, 0.1667, 0.3866], ["Ga", 0.0, 0.5, 0.348], ["Ga", 0.1667, 0.8333, 0.348], ["Ga", 0.0, 0.0, 0.348], ["Ga", 0.1667, 0.3333, 0.348], ["Ga", 0.3333, 0.6667, 0.348], ["Ga", 0.3333, 0.1667, 0.348], ["Ga", 0.5, 0.5, 0.348], ["Ga", 0.6667, 0.8333, 0.348], ["Ga", 0.5, 0.0, 0.348], ["Ga", 0.6667, 0.3333, 0.348], ["Ga", 0.8333, 0.6667, 0.348], ["Ga", 0.8333, 0.1667, 0.348], ["N", 0.1667, 0.6667, 0.3354], ["N", 0.3333, 1.0, 0.3354], ["N", 0.1667, 0.1667, 0.3354], ["N", 0.3333, 0.5, 0.3354], ["N", 0.5, 0.8333, 0.3354], ["N", 0.5, 0.3333, 0.3354], ["N", 0.6667, 0.6667, 0.3354], ["N", 0.8333, 1.0, 0.3354], ["N", 0.6667, 0.1667, 0.3354], ["N", 0.8333, 0.5, 0.3354], ["N", 0.0, 0.8333, 0.3354], ["N", 1.0, 0.3333, 0.3354], ["H", 0.3333, 1.0, 0.3153], ["H", 0.1667, 0.1667, 0.3153], ["H", 0.3333, 0.5, 0.3153], ["H", 0.5, 0.8333, 0.3153], ["H", 0.6667, 0.6667, 0.3153], ["H", 0.6667, 0.1667, 0.3153], ["H", 0.8333, 0.5, 0.3153], ["H", 0.0, 0.8333, 0.3153], ["H", 1.0, 0.3333, 0.3153], ["Ga", 0.9979, 0.4984, 0.0019], ["Ga", 0.1662, 0.8277, 0.9975], ["Ga", 0.9924, 0.9931, 0.9998], ["Ga", 0.1688, 0.3352, 0.0008], ["Ga", 0.332, 0.6628, 0.0014], ["Ga", 0.3298, 0.1622, 0.9987], ["Ga", 0.5018, 0.5007, 0.0071], ["Ga", 0.6706, 0.8418, 0.002], ["Ga", 0.5005, 0.9983, 0.0018], ["Ga", 0.6677, 0.3338, 0.9999], ["Ga", 0.827, 0.657, 0.9993], ["Ga", 0.8368, 0.1762, 0.0004], ["N", 0.1665, 0.665, 0.0128], ["N", 0.331, 0.9961, 0.0119], ["N", 0.1618, 0.1626, 0.0111], ["N", 0.3354, 0.4999, 0.0143], ["N", 0.499, 0.8291, 0.0134], ["N", 0.4967, 0.3304, 0.0126], ["N", 0.6676, 0.6723, 0.0129], ["N", 0.8354, 0.0074, 0.0131], ["N", 0.6654, 0.1671, 0.0127], ["N", 0.8316, 0.4977, 0.014], ["N", 0.997, 0.8271, 0.011], ["N", 0.0044, 0.3356, 0.0138], ["Ga", 0.1663, 0.6671, 0.0512], ["Ga", 0.3322, 0.9988, 0.0507], ["Ga", 0.166, 0.166, 0.0505], ["Ga", 0.3321, 0.5001, 0.0526], ["Ga", 0.4997, 0.8326, 0.0518], ["Ga", 0.4994, 0.3307, 0.0517], ["Ga", 0.6688, 0.669, 0.0521], ["Ga", 0.8347, 0.0021, 0.0515], ["Ga", 0.667, 0.1671, 0.0512], ["Ga", 0.8332, 0.4998, 0.0517], ["Ga", 0.0004, 0.8323, 0.0503], ["Ga", 0.0005, 0.3336, 0.0517], ["N", 0.0, 0.5, 0.0638], ["N", 0.1667, 0.8333, 0.0638], ["N", 0.0, 0.0, 0.0638], ["N", 0.1667, 0.3333, 0.0638], ["N", 0.3333, 0.6667, 0.0638], ["N", 0.3333, 0.1667, 0.0638], ["N", 0.5, 0.5, 0.0638], ["N", 0.6667, 0.8333, 0.0638], ["N", 0.5, 0.0, 0.0638], ["N", 0.6667, 0.3333, 0.0638], ["N", 0.8333, 0.6667, 0.0638], ["N", 0.8333, 0.1667, 0.0638], ["Ga", 0.0, 0.5, 0.1023], ["Ga", 0.1667, 0.8333, 0.1023], ["Ga", 0.0, 0.0, 0.1023], ["Ga", 0.1667, 0.3333, 0.1023], ["Ga", 0.3333, 0.6667, 0.1023], ["Ga", 0.3333, 0.1667, 0.1023], ["Ga", 0.5, 0.5, 0.1023], ["Ga", 0.6667, 0.8333, 0.1023], ["Ga", 0.5, 0.0, 0.1023], ["Ga", 0.6667, 0.3333, 0.1023], ["Ga", 0.8333, 0.6667, 0.1023], ["Ga", 0.8333, 0.1667, 0.1023], ["N", 0.1667, 0.6667, 0.1149], ["N", 0.3333, 1.0, 0.1149], ["N", 0.1667, 0.1667, 0.1149], ["N", 0.3333, 0.5, 0.1149], ["N", 0.5, 0.8333, 0.1149], ["N", 0.5, 0.3333, 0.1149], ["N", 0.6667, 0.6667, 0.1149], ["N", 0.8333, 1.0, 0.1149], ["N", 0.6667, 0.1667, 0.1149], ["N", 0.8333, 0.5, 0.1149], ["N", 0.0, 0.8333, 0.1149], ["N", 1.0, 0.3333, 0.1149], ["Ga", 0.1667, 0.6667, 0.1535], ["Ga", 0.3333, 1.0, 0.1535], ["Ga", 0.1667, 0.1667, 0.1535], ["Ga", 0.3333, 0.5, 0.1535], ["Ga", 0.5, 0.8333, 0.1535], ["Ga", 0.5, 0.3333, 0.1535], ["Ga", 0.6667, 0.6667, 0.1535], ["Ga", 0.8333, 1.0, 0.1535], ["Ga", 0.6667, 0.1667, 0.1535], ["Ga", 0.8333, 0.5, 0.1535], ["Ga", 0.0, 0.8333, 0.1535], ["Ga", 1.0, 0.3333, 0.1535], ["N", 0.0, 0.5, 0.1661], ["N", 0.1667, 0.8333, 0.1661], ["N", 0.0, 0.0, 0.1661], ["N", 0.1667, 0.3333, 0.1661], ["N", 0.3333, 0.6667, 0.1661], ["N", 0.3333, 0.1667, 0.1661], ["N", 0.5, 0.5, 0.1661], ["N", 0.6667, 0.8333, 0.1661], ["N", 0.5, 0.0, 0.1661], ["N", 0.6667, 0.3333, 0.1661], ["N", 0.8333, 0.6667, 0.1661], ["N", 0.8333, 0.1667, 0.1661], ["Ga", 0.0, 0.5, 0.2046], ["Ga", 0.1667, 0.8333, 0.2046], ["Ga", 0.0, 0.0, 0.2046], ["Ga", 0.1667, 0.3333, 0.2046], ["Ga", 0.3333, 0.6667, 0.2046], ["Ga", 0.3333, 0.1667, 0.2046], ["Ga", 0.5, 0.5, 0.2046], ["Ga", 0.6667, 0.8333, 0.2046], ["Ga", 0.5, 0.0, 0.2046], ["Ga", 0.6667, 0.3333, 0.2046], ["Ga", 0.8333, 0.6667, 0.2046], ["Ga", 0.8333, 0.1667, 0.2046], ["N", 0.1667, 0.6667, 0.2172], ["N", 0.3333, 1.0, 0.2172], ["N", 0.1667, 0.1667, 0.2172], ["N", 0.3333, 0.5, 0.2172], ["N", 0.5, 0.8333, 0.2172], ["N", 0.5, 0.3333, 0.2172], ["N", 0.6667, 0.6667, 0.2172], ["N", 0.8333, 1.0, 0.2172], ["N", 0.6667, 0.1667, 0.2172], ["N", 0.8333, 0.5, 0.2172], ["N", 0.0, 0.8333, 0.2172], ["N", 1.0, 0.3333, 0.2172], ["H", 0.3333, 1.0, 0.2373], ["H", 0.1667, 0.1667, 0.2373], ["H", 0.3333, 0.5, 0.2373], ["H", 0.5, 0.8333, 0.2373], ["H", 0.6667, 0.6667, 0.2373], ["H", 0.6667, 0.1667, 0.2373], ["H", 0.8333, 0.5, 0.2373], ["H", 0.0, 0.8333, 0.2373], ["H", 1.0, 0.3333, 0.2373], ["Mg", 0.0465, 0.8657, 0.9417], ["O", 0.1782, 0.5028, 0.9297], ["O", 0.9247, 0.7306, 0.592], ["B", 0.6744, 0.9522, 0.7393], ["B", 0.9493, 0.098, 0.7218], ["O", 0.3267, 0.2461, 0.5895], ["B", 0.3878, 0.4173, 0.8738], ["B", 0.9395, 0.3106, 0.7025], ["N", 0.5581, 0.9512, 0.7276], ["B", 0.2278, 0.0662, 0.6519], ["O", 0.7898, 0.5069, 0.601], ["B", 0.2113, 0.1556, 0.8579], ["N", 0.0142, 0.4228, 0.6836], ["O", 0.7832, 0.7275, 0.8962], ["B", 0.4494, 0.6644, 0.8747], ["B", 0.5086, 0.9298, 0.6119], ["O", 0.8367, 0.1881, 0.585], ["O", 0.2297, 0.7473, 0.9122], ["B", 0.0803, 0.5449, 0.6101], ["O", 0.9367, 0.3642, 0.9261], ["O", 0.0785, 0.2407, 0.5884], ["O", 0.5405, 0.869, 0.9288], ["O", 0.2534, 0.077, 0.8388], ["B", 0.6713, 0.4752, 0.9551], ["O", 0.9505, 0.6957, 0.9192], ["B", 0.9744, 0.8176, 0.7772], ["O", 0.3153, 0.137, 0.9638], ["N", 0.3297, 0.2899, 0.8612], ["B", 0.6314, 0.1372, 0.8753], ["B", 0.8121, 0.61, 0.8065], ["B", 0.175, 0.7717, 0.8523], ["O", 0.6792, 0.5675, 0.7984], ["O", 0.8955, 0.0633, 0.6139], ["N", 0.6245, 0.3275, 0.7246], ["B", 0.6805, 0.4576, 0.7397], ["B", 0.5579, 0.0182, 0.7033], ["O", 0.8444, 0.9743, 0.924], ["Mg", 0.332, 0.3795, 0.6533], ["Mg", 0.0544, 0.6053, 0.932], ["O", 0.8651, 0.8396, 0.7686], ["O", 0.6309, 0.2771, 0.5903], ["Mg", 0.2774, 0.9639, 0.7543], ["B", 0.0091, 0.935, 0.7034], ["Mg", 0.4611, 0.2327, 0.8439], ["B", 0.1454, 0.4516, 0.6792], ["B", 0.4813, 0.39, 0.9178], ["Mg", 0.5713, 0.8797, 0.655], ["O", 0.0888, 0.082, 0.8691], ["O", 0.3721, 0.2619, 0.923], ["N", 0.8212, 0.5619, 0.7353], ["O", 0.8851, 0.6655, 0.6658], ["O", 0.3259, 0.4301, 0.615], ["O", 0.3801, 0.1559, 0.7406], ["B", 0.524, 0.7263, 0.7632], ["O", 0.9309, 0.7054, 0.7946], ["O", 0.2676, 0.477, 0.6755], ["Mg", 0.6734, 0.9128, 0.9006], ["O", 0.6121, 0.0141, 0.6807], ["B", 0.2098, 0.9408, 0.8408], ["B", 0.8686, 0.6674, 0.8979], ["O", 0.1595, 0.0513, 0.9277], ["B", 0.6508, 0.2977, 0.6579], ["B", 0.0521, 0.8565, 0.5892], ["B", 0.6864, 0.6845, 0.8765], ["O", 0.1607, 0.8009, 0.9615], ["O", 0.7266, 0.3492, 0.6352], ["O", 0.5967, 0.7387, 0.878], ["B", 0.4291, 0.1157, 0.6782], ["O", 0.1634, 0.6701, 0.8684], ["B", 0.9416, 0.777, 0.6801], ["N", 0.6543, 0.8521, 0.7596], ["O", 0.7026, 0.9111, 0.9642], ["O", 0.4759, 0.9588, 0.5885], ["O", 0.0491, 0.9756, 0.585], ["Mg", 0.0432, 0.096, 0.9041], ["B", 0.4898, 0.2045, 0.7267], ["B", 0.8008, 0.8983, 0.7568], ["O", 0.9743, 0.4774, 0.9657], ["O", 0.3022, 0.8389, 0.7312], ["O", 0.852, 0.2205, 0.965], ["O", 0.4221, 0.0028, 0.7817], ["O", 0.4106, 0.7252, 0.7524], ["N", 0.0231, 0.62, 0.6237], ["B", 0.586, 0.6133, 0.6592], ["O", 0.2912, 0.0497, 0.6751], ["B", 0.9156, 0.6181, 0.6072], ["B", 0.2361, 0.5067, 0.954], ["O", 0.3953, 0.7432, 0.8833], ["Mg", 0.1436, 0.1247, 0.6114], ["B", 0.7971, 0.5816, 0.8539], ["O", 0.1822, 0.9701, 0.6327], ["B", 0.9052, 0.6795, 0.7247], ["O", 0.7238, 0.8674, 0.5882], ["O", 0.7562, 0.6059, 0.9659], ["O", 0.8197, 0.2909, 0.7149], ["B", 0.5878, 0.9192, 0.9524], ["B", 0.7267, 0.3282, 0.7067], ["B", 0.4144, 0.8345, 0.7375], ["O", 0.5922, 0.4721, 0.934], ["O", 0.1689, 0.8454, 0.5868], ["O", 0.8297, 0.5535, 0.8301], ["O", 0.6591, 0.3544, 0.9647], ["N", 0.9806, 0.7937, 0.7093], ["O", 0.1851, 0.5308, 0.6232], ["O", 0.3176, 0.6411, 0.9645], ["O", 0.6883, 0.0667, 0.8812], ["O", 0.507, 0.9582, 0.9666], ["O", 0.573, 0.2071, 0.8706], ["B", 0.9129, 0.3471, 0.9533], ["B", 0.6019, 0.5584, 0.7766], ["O", 0.2221, 0.1851, 0.6479], ["O", 0.3755, 0.533, 0.8658], ["B", 0.7552, 0.9666, 0.6063], ["O", 0.5164, 0.6147, 0.7765], ["O", 0.9303, 0.933, 0.9645], ["O", 0.3519, 0.6267, 0.5887], ["O", 0.5175, 0.4854, 0.587], ["O", 0.5377, 0.2119, 0.8115], ["O", 0.2994, 0.8843, 0.8423], ["B", 0.2622, 0.7184, 0.8885], ["O", 0.6482, 0.9695, 0.6204], ["Mg", 0.9185, 0.5135, 0.6597], ["Mg", 0.3403, 0.8183, 0.9437], ["O", 0.043, 0.4894, 0.586], ["O", 0.7319, 0.3597, 0.6798], ["B", 0.3961, 0.3859, 0.5964], ["O", 0.5921, 0.4746, 0.756], ["O", 0.4867, 0.103, 0.7026], ["O", 0.5348, 0.4827, 0.6583], ["O", 0.5139, 0.1999, 0.6584], ["O", 0.0855, 0.2804, 0.9083], ["O", 0.1032, 0.897, 0.7703], ["O", 0.9887, 0.2234, 0.7095], ["O", 0.2037, 0.3853, 0.9661], ["O", 0.0409, 0.047, 0.7182], ["O", 0.483, 0.457, 0.8951], ["B", 0.2888, 0.5325, 0.6077], ["B", 0.7101, 0.3697, 0.6083], ["B", 0.9399, 0.1732, 0.5957], ["Mg", 0.222, 0.8224, 0.6237], ["B", 0.4805, 0.1083, 0.7961], ["O", 0.0829, 0.8219, 0.8477], ["O", 0.4147, 0.8646, 0.6319], ["O", 0.6904, 0.6145, 0.8552], ["O", 0.9815, 0.9197, 0.6762], ["B", 0.2823, 0.1515, 0.9385], ["N", 0.8291, 0.0143, 0.7375], ["B", 0.8316, 0.9436, 0.9495], ["O", 0.6237, 0.7405, 0.6605], ["O", 0.8627, 0.583, 0.8772], ["B", 0.0662, 0.371, 0.9199]]}, "structure_after_r2scan": {"lattice_angstrom": [[9.567, 5.524, 0.0], [-9.567, 5.524, 0.0], [0.0, 0.0, 50.768]], "sites_fractional": [["Ga", 0.0032, 0.4995, 0.5521], ["Ga", 0.1758, 0.8356, 0.5505], ["Ga", 0.0019, 0.9973, 0.55], ["Ga", 0.1507, 0.3201, 0.5535], ["Ga", 0.3349, 0.6591, 0.5538], ["Ga", 0.3347, 0.1782, 0.5544], ["Ga", 0.5029, 0.5001, 0.552], ["Ga", 0.6715, 0.838, 0.5537], ["Ga", 0.5009, 0.997, 0.554], ["Ga", 0.6613, 0.3264, 0.5546], ["Ga", 0.8372, 0.6675, 0.5528], ["Ga", 0.8306, 0.1699, 0.5494], ["N", 0.1727, 0.6672, 0.54], ["N", 0.3386, 0.0094, 0.5413], ["N", 0.1668, 0.1656, 0.5393], ["N", 0.327, 0.4886, 0.5408], ["N", 0.5004, 0.8285, 0.5408], ["N", 0.5025, 0.3337, 0.5397], ["N", 0.6713, 0.6697, 0.5413], ["N", 0.8368, 0.0021, 0.5393], ["N", 0.6608, 0.1633, 0.5395], ["N", 0.8316, 0.4973, 0.5418], ["N", 0.0018, 0.8282, 0.5386], ["N", 0.9992, 0.3348, 0.5382], ["Ga", 0.168, 0.6665, 0.5016], ["Ga", 0.3352, 0.003, 0.5023], ["Ga", 0.1678, 0.1676, 0.5014], ["Ga", 0.3316, 0.4978, 0.5022], ["Ga", 0.4999, 0.8326, 0.5022], ["Ga", 0.5002, 0.3327, 0.5018], ["Ga", 0.6675, 0.6675, 0.502], ["Ga", 0.8335, 1.0, 0.5012], ["Ga", 0.6648, 0.1662, 0.5015], ["Ga", 0.8326, 0.4991, 0.5023], ["Ga", 0.9999, 0.8322, 0.5008], ["Ga", 0.001, 0.3338, 0.5007], ["N", 0.0, 0.5, 0.4889], ["N", 0.1667, 0.8333, 0.4889], ["N", 0.0, 0.0, 0.4889], ["N", 0.1667, 0.3333, 0.4889], ["N", 0.3333, 0.6667, 0.4889], ["N", 0.3333, 0.1667, 0.4889], ["N", 0.5, 0.5, 0.4889], ["N", 0.6667, 0.8333, 0.4889], ["N", 0.5, 0.0, 0.4889], ["N", 0.6667, 0.3333, 0.4889], ["N", 0.8333, 0.6667, 0.4889], ["N", 0.8333, 0.1667, 0.4889], ["Ga", 0.0, 0.5, 0.4503], ["Ga", 0.1667, 0.8333, 0.4503], ["Ga", 0.0, 0.0, 0.4503], ["Ga", 0.1667, 0.3333, 0.4503], ["Ga", 0.3333, 0.6667, 0.4503], ["Ga", 0.3333, 0.1667, 0.4503], ["Ga", 0.5, 0.5, 0.4503], ["Ga", 0.6667, 0.8333, 0.4503], ["Ga", 0.5, 0.0, 0.4503], ["Ga", 0.6667, 0.3333, 0.4503], ["Ga", 0.8333, 0.6667, 0.4503], ["Ga", 0.8333, 0.1667, 0.4503], ["N", 0.1667, 0.6667, 0.4377], ["N", 0.3333, 1.0, 0.4377], ["N", 0.1667, 0.1667, 0.4377], ["N", 0.3333, 0.5, 0.4377], ["N", 0.5, 0.8333, 0.4377], ["N", 0.5, 0.3333, 0.4377], ["N", 0.6667, 0.6667, 0.4377], ["N", 0.8333, 1.0, 0.4377], ["N", 0.6667, 0.1667, 0.4377], ["N", 0.8333, 0.5, 0.4377], ["N", 0.0, 0.8333, 0.4377], ["N", 1.0, 0.3333, 0.4377], ["Ga", 0.1667, 0.6667, 0.3992], ["Ga", 0.3333, 1.0, 0.3992], ["Ga", 0.1667, 0.1667, 0.3992], ["Ga", 0.3333, 0.5, 0.3992], ["Ga", 0.5, 0.8333, 0.3992], ["Ga", 0.5, 0.3333, 0.3992], ["Ga", 0.6667, 0.6667, 0.3992], ["Ga", 0.8333, 1.0, 0.3992], ["Ga", 0.6667, 0.1667, 0.3992], ["Ga", 0.8333, 0.5, 0.3992], ["Ga", 0.0, 0.8333, 0.3992], ["Ga", 1.0, 0.3333, 0.3992], ["N", 0.0, 0.5, 0.3866], ["N", 0.1667, 0.8333, 0.3866], ["N", 0.0, 0.0, 0.3866], ["N", 0.1667, 0.3333, 0.3866], ["N", 0.3333, 0.6667, 0.3866], ["N", 0.3333, 0.1667, 0.3866], ["N", 0.5, 0.5, 0.3866], ["N", 0.6667, 0.8333, 0.3866], ["N", 0.5, 0.0, 0.3866], ["N", 0.6667, 0.3333, 0.3866], ["N", 0.8333, 0.6667, 0.3866], ["N", 0.8333, 0.1667, 0.3866], ["Ga", 0.0, 0.5, 0.348], ["Ga", 0.1667, 0.8333, 0.348], ["Ga", 0.0, 0.0, 0.348], ["Ga", 0.1667, 0.3333, 0.348], ["Ga", 0.3333, 0.6667, 0.348], ["Ga", 0.3333, 0.1667, 0.348], ["Ga", 0.5, 0.5, 0.348], ["Ga", 0.6667, 0.8333, 0.348], ["Ga", 0.5, 0.0, 0.348], ["Ga", 0.6667, 0.3333, 0.348], ["Ga", 0.8333, 0.6667, 0.348], ["Ga", 0.8333, 0.1667, 0.348], ["N", 0.1667, 0.6667, 0.3354], ["N", 0.3333, 1.0, 0.3354], ["N", 0.1667, 0.1667, 0.3354], ["N", 0.3333, 0.5, 0.3354], ["N", 0.5, 0.8333, 0.3354], ["N", 0.5, 0.3333, 0.3354], ["N", 0.6667, 0.6667, 0.3354], ["N", 0.8333, 1.0, 0.3354], ["N", 0.6667, 0.1667, 0.3354], ["N", 0.8333, 0.5, 0.3354], ["N", 0.0, 0.8333, 0.3354], ["N", 1.0, 0.3333, 0.3354], ["H", 0.3333, 1.0, 0.3153], ["H", 0.1667, 0.1667, 0.3153], ["H", 0.3333, 0.5, 0.3153], ["H", 0.5, 0.8333, 0.3153], ["H", 0.6667, 0.6667, 0.3153], ["H", 0.6667, 0.1667, 0.3153], ["H", 0.8333, 0.5, 0.3153], ["H", 0.0, 0.8333, 0.3153], ["H", 1.0, 0.3333, 0.3153], ["Ga", 0.997, 0.5009, 0.0016], ["Ga", 0.1652, 0.8291, 0.9961], ["Ga", 0.9952, 0.9973, 0.9992], ["Ga", 0.1684, 0.3385, 0.0004], ["Ga", 0.3328, 0.6655, 0.0011], ["Ga", 0.3259, 0.1617, 0.9984], ["Ga", 0.5031, 0.5033, 0.0059], ["Ga", 0.6716, 0.8444, 0.0014], ["Ga", 0.5002, 0.9991, 0.0005], ["Ga", 0.6672, 0.3353, 0.9994], ["Ga", 0.8265, 0.6592, 0.9991], ["Ga", 0.8371, 0.1788, 0.9995], ["N", 0.1666, 0.6674, 0.0125], ["N", 0.3313, 0.997, 0.0114], ["N", 0.1614, 0.1667, 0.0118], ["N", 0.3366, 0.5022, 0.014], ["N", 0.5002, 0.8318, 0.0131], ["N", 0.4948, 0.3306, 0.0119], ["N", 0.6679, 0.6751, 0.013], ["N", 0.8362, 0.01, 0.0128], ["N", 0.6648, 0.1679, 0.0122], ["N", 0.8301, 0.4992, 0.014], ["N", 0.9974, 0.8295, 0.0107], ["N", 0.0036, 0.3381, 0.0137], ["Ga", 0.1661, 0.6675, 0.0508], ["Ga", 0.3323, 0.9986, 0.0502], ["Ga", 0.1656, 0.1665, 0.0505], ["Ga", 0.3324, 0.5002, 0.0522], ["Ga", 0.5, 0.8331, 0.0515], ["Ga", 0.499, 0.3308, 0.0513], ["Ga", 0.6687, 0.6694, 0.0519], ["Ga", 0.8349, 0.0026, 0.0511], ["Ga", 0.6667, 0.1669, 0.0508], ["Ga", 0.833, 0.5, 0.0516], ["Ga", 0.0004, 0.8325, 0.0499], ["Ga", 0.0003, 0.3338, 0.0515], ["N", 0.0, 0.5, 0.0638], ["N", 0.1667, 0.8333, 0.0638], ["N", 0.0, 0.0, 0.0638], ["N", 0.1667, 0.3333, 0.0638], ["N", 0.3333, 0.6667, 0.0638], ["N", 0.3333, 0.1667, 0.0638], ["N", 0.5, 0.5, 0.0638], ["N", 0.6667, 0.8333, 0.0638], ["N", 0.5, 0.0, 0.0638], ["N", 0.6667, 0.3333, 0.0638], ["N", 0.8333, 0.6667, 0.0638], ["N", 0.8333, 0.1667, 0.0638], ["Ga", 0.0, 0.5, 0.1023], ["Ga", 0.1667, 0.8333, 0.1023], ["Ga", 0.0, 0.0, 0.1023], ["Ga", 0.1667, 0.3333, 0.1023], ["Ga", 0.3333, 0.6667, 0.1023], ["Ga", 0.3333, 0.1667, 0.1023], ["Ga", 0.5, 0.5, 0.1023], ["Ga", 0.6667, 0.8333, 0.1023], ["Ga", 0.5, 0.0, 0.1023], ["Ga", 0.6667, 0.3333, 0.1023], ["Ga", 0.8333, 0.6667, 0.1023], ["Ga", 0.8333, 0.1667, 0.1023], ["N", 0.1667, 0.6667, 0.1149], ["N", 0.3333, 1.0, 0.1149], ["N", 0.1667, 0.1667, 0.1149], ["N", 0.3333, 0.5, 0.1149], ["N", 0.5, 0.8333, 0.1149], ["N", 0.5, 0.3333, 0.1149], ["N", 0.6667, 0.6667, 0.1149], ["N", 0.8333, 1.0, 0.1149], ["N", 0.6667, 0.1667, 0.1149], ["N", 0.8333, 0.5, 0.1149], ["N", 0.0, 0.8333, 0.1149], ["N", 1.0, 0.3333, 0.1149], ["Ga", 0.1667, 0.6667, 0.1535], ["Ga", 0.3333, 1.0, 0.1535], ["Ga", 0.1667, 0.1667, 0.1535], ["Ga", 0.3333, 0.5, 0.1535], ["Ga", 0.5, 0.8333, 0.1535], ["Ga", 0.5, 0.3333, 0.1535], ["Ga", 0.6667, 0.6667, 0.1535], ["Ga", 0.8333, 1.0, 0.1535], ["Ga", 0.6667, 0.1667, 0.1535], ["Ga", 0.8333, 0.5, 0.1535], ["Ga", 0.0, 0.8333, 0.1535], ["Ga", 1.0, 0.3333, 0.1535], ["N", 0.0, 0.5, 0.1661], ["N", 0.1667, 0.8333, 0.1661], ["N", 0.0, 0.0, 0.1661], ["N", 0.1667, 0.3333, 0.1661], ["N", 0.3333, 0.6667, 0.1661], ["N", 0.3333, 0.1667, 0.1661], ["N", 0.5, 0.5, 0.1661], ["N", 0.6667, 0.8333, 0.1661], ["N", 0.5, 0.0, 0.1661], ["N", 0.6667, 0.3333, 0.1661], ["N", 0.8333, 0.6667, 0.1661], ["N", 0.8333, 0.1667, 0.1661], ["Ga", 0.0, 0.5, 0.2046], ["Ga", 0.1667, 0.8333, 0.2046], ["Ga", 0.0, 0.0, 0.2046], ["Ga", 0.1667, 0.3333, 0.2046], ["Ga", 0.3333, 0.6667, 0.2046], ["Ga", 0.3333, 0.1667, 0.2046], ["Ga", 0.5, 0.5, 0.2046], ["Ga", 0.6667, 0.8333, 0.2046], ["Ga", 0.5, 0.0, 0.2046], ["Ga", 0.6667, 0.3333, 0.2046], ["Ga", 0.8333, 0.6667, 0.2046], ["Ga", 0.8333, 0.1667, 0.2046], ["N", 0.1667, 0.6667, 0.2172], ["N", 0.3333, 1.0, 0.2172], ["N", 0.1667, 0.1667, 0.2172], ["N", 0.3333, 0.5, 0.2172], ["N", 0.5, 0.8333, 0.2172], ["N", 0.5, 0.3333, 0.2172], ["N", 0.6667, 0.6667, 0.2172], ["N", 0.8333, 1.0, 0.2172], ["N", 0.6667, 0.1667, 0.2172], ["N", 0.8333, 0.5, 0.2172], ["N", 0.0, 0.8333, 0.2172], ["N", 1.0, 0.3333, 0.2172], ["H", 0.3333, 1.0, 0.2373], ["H", 0.1667, 0.1667, 0.2373], ["H", 0.3333, 0.5, 0.2373], ["H", 0.5, 0.8333, 0.2373], ["H", 0.6667, 0.6667, 0.2373], ["H", 0.6667, 0.1667, 0.2373], ["H", 0.8333, 0.5, 0.2373], ["H", 0.0, 0.8333, 0.2373], ["H", 1.0, 0.3333, 0.2373], ["Mg", 0.0608, 0.8894, 0.94], ["O", 0.1725, 0.5173, 0.9305], ["O", 0.9186, 0.7314, 0.5921], ["B", 0.6607, 0.9594, 0.7409], ["B", 0.9217, 0.1111, 0.719], ["O", 0.3184, 0.2465, 0.5893], ["B", 0.3483, 0.4044, 0.8794], ["B", 0.9089, 0.3295, 0.7037], ["N", 0.5421, 0.962, 0.7307], ["B", 0.2071, 0.0546, 0.6512], ["O", 0.7798, 0.5062, 0.6002], ["B", 0.1755, 0.1568, 0.8578], ["N", 0.9829, 0.4358, 0.6836], ["O", 0.7541, 0.7323, 0.8957], ["B", 0.4097, 0.6527, 0.8759], ["B", 0.5024, 0.9267, 0.6126], ["O", 0.8285, 0.1852, 0.5849], ["O", 0.2126, 0.7571, 0.9108], ["B", 0.0697, 0.5431, 0.6107], ["O", 0.9312, 0.3763, 0.9259], ["O", 0.0698, 0.2369, 0.5878], ["O", 0.5373, 0.8571, 0.9282], ["O", 0.2224, 0.0904, 0.8374], ["B", 0.6732, 0.4745, 0.9542], ["O", 0.9359, 0.7163, 0.9193], ["B", 0.9728, 0.8481, 0.7803], ["O", 0.2574, 0.1011, 0.9655], ["N", 0.2972, 0.277, 0.8674], ["B", 0.5981, 0.1009, 0.8772], ["B", 0.7968, 0.6309, 0.8075], ["B", 0.1397, 0.7885, 0.8491], ["O", 0.6643, 0.5927, 0.8001], ["O", 0.8892, 0.0629, 0.6141], ["N", 0.5804, 0.3266, 0.7245], ["B", 0.6279, 0.4507, 0.7411], ["B", 0.54, 0.0211, 0.7057], ["O", 0.8452, 0.9822, 0.9241], ["Mg", 0.3039, 0.3696, 0.6557], ["Mg", 0.0403, 0.6201, 0.9317], ["O", 0.8857, 0.8715, 0.7632], ["O", 0.6199, 0.2766, 0.5898], ["Mg", 0.2634, 0.0028, 0.7597], ["B", 0.9612, 0.9406, 0.6963], ["Mg", 0.4263, 0.2191, 0.8503], ["B", 0.109, 0.4492, 0.6792], ["B", 0.4772, 0.3966, 0.9214], ["Mg", 0.5598, 0.8826, 0.6572], ["O", 0.0452, 0.0865, 0.8662], ["O", 0.3823, 0.2865, 0.9362], ["N", 0.752, 0.5701, 0.7327], ["O", 0.8455, 0.666, 0.6599], ["O", 0.3139, 0.4271, 0.6154], ["O", 0.3255, 0.1586, 0.7347], ["B", 0.5158, 0.7407, 0.7659], ["O", 0.9123, 0.7236, 0.7947], ["O", 0.2268, 0.463, 0.6751], ["Mg", 0.6751, 0.8961, 0.9001], ["O", 0.597, 0.0129, 0.6834], ["B", 0.1701, 0.9517, 0.8361], ["B", 0.849, 0.6809, 0.8983], ["O", 0.1654, 0.0739, 0.9235], ["B", 0.6219, 0.2969, 0.6582], ["B", 0.0486, 0.8569, 0.5902], ["B", 0.6475, 0.6675, 0.8773], ["O", 0.1544, 0.7988, 0.9602], ["O", 0.7002, 0.3521, 0.6355], ["O", 0.5565, 0.7192, 0.8783], ["B", 0.4054, 0.1031, 0.6781], ["O", 0.136, 0.6954, 0.8667], ["B", 0.8938, 0.7773, 0.6746], ["N", 0.6499, 0.8578, 0.7605], ["O", 0.7019, 0.9119, 0.9639], ["O", 0.4736, 0.9549, 0.5886], ["O", 0.0465, 0.9754, 0.5844], ["Mg", 0.0353, 0.1115, 0.9024], ["B", 0.4465, 0.2051, 0.7252], ["B", 0.7965, 0.9117, 0.7551], ["O", 0.9657, 0.4844, 0.9658], ["O", 0.2919, 0.87, 0.7404], ["O", 0.8514, 0.2279, 0.9645], ["O", 0.4401, 0.0991, 0.7802], ["O", 0.4028, 0.7538, 0.7593], ["N", 0.0103, 0.6165, 0.6238], ["B", 0.5631, 0.6067, 0.6605], ["O", 0.2675, 0.0309, 0.6738], ["B", 0.9043, 0.6168, 0.6076], ["B", 0.2314, 0.5137, 0.9541], ["O", 0.3635, 0.7439, 0.8796], ["Mg", 0.1334, 0.1218, 0.6114], ["B", 0.7739, 0.5837, 0.8549], ["O", 0.1661, 0.9641, 0.6307], ["B", 0.824, 0.6861, 0.721], ["O", 0.718, 0.8684, 0.5883], ["O", 0.7458, 0.6021, 0.9668], ["O", 0.7921, 0.3145, 0.7165], ["B", 0.5837, 0.9132, 0.9515], ["B", 0.6904, 0.3373, 0.7075], ["B", 0.4042, 0.8605, 0.7442], ["O", 0.612, 0.4753, 0.9308], ["O", 0.1631, 0.8413, 0.587], ["O", 0.8188, 0.5758, 0.831], ["O", 0.6565, 0.3522, 0.9642], ["N", 0.8956, 0.7944, 0.704], ["O", 0.1779, 0.5338, 0.6232], ["O", 0.3211, 0.6461, 0.9646], ["O", 0.6723, 0.0469, 0.882], ["O", 0.5034, 0.9555, 0.9653], ["O", 0.5225, 0.1544, 0.8736], ["B", 0.9076, 0.3554, 0.953], ["B", 0.5762, 0.5569, 0.7792], ["O", 0.207, 0.1771, 0.6477], ["O", 0.3273, 0.5151, 0.8719], ["B", 0.7483, 0.9644, 0.6071], ["O", 0.4949, 0.6158, 0.7754], ["O", 0.935, 0.9429, 0.964], ["O", 0.3453, 0.6245, 0.5888], ["O", 0.5083, 0.4855, 0.5877], ["O", 0.5317, 0.2649, 0.8184], ["O", 0.2539, 0.888, 0.8346], ["B", 0.2365, 0.7313, 0.8858], ["O", 0.6413, 0.9657, 0.6215], ["Mg", 0.8868, 0.517, 0.6599], ["Mg", 0.337, 0.8114, 0.9408], ["O", 0.0337, 0.4861, 0.5864], ["O", 0.6971, 0.3644, 0.68], ["B", 0.3866, 0.3854, 0.5972], ["O", 0.5559, 0.4477, 0.763], ["O", 0.4607, 0.0969, 0.7027], ["O", 0.5066, 0.4753, 0.6597], ["O", 0.4897, 0.1884, 0.658], ["O", 0.0859, 0.2962, 0.9092], ["O", 0.1066, 0.9372, 0.7824], ["O", 0.9583, 0.2425, 0.71], ["O", 0.1944, 0.3901, 0.9659], ["O", 0.0061, 0.0628, 0.7084], ["O", 0.4503, 0.4494, 0.8998], ["B", 0.2808, 0.5323, 0.6082], ["B", 0.6938, 0.3704, 0.6083], ["B", 0.932, 0.1711, 0.5957], ["Mg", 0.2122, 0.8178, 0.625], ["B", 0.4873, 0.1842, 0.7987], ["O", 0.0472, 0.8399, 0.8467], ["O", 0.4064, 0.8632, 0.6322], ["O", 0.6496, 0.5877, 0.8576], ["O", 0.962, 0.9227, 0.6688], ["B", 0.2681, 0.1575, 0.9405], ["N", 0.8119, 0.0236, 0.7362], ["B", 0.8332, 0.9497, 0.9493], ["O", 0.6007, 0.7342, 0.661], ["O", 0.846, 0.5959, 0.8782], ["B", 0.0627, 0.3857, 0.9202]]}, "definitions": "The barrier for holes is the channel's valence edge less the insulator's, and that for electrons is the insulator's conduction edge less the channel's. By our own rule, the glass's valence edge passes over one filled level for every 20 anions, which in oxides usually puts it 0.2 to 0.7 eV under the highest, and with nitrogen can put it further. Its conduction edge passes over up to as many empty levels that are spread over fewer than ten atoms.", "run_times": ["r²SCAN and HSE06 on the channel's crystal (4 atoms): 11 s on 16 vCPUs (Intel Xeon).", "melt, quench and vibrations of the glass with PET-MAD, 6 runs (140 atoms): 2,508 to 3,139 s each on 4 vCPUs (AMD EPYC).", "r²SCAN relaxation of the glass in the DFT code, 6 runs (140 atoms): 161 to 711 s each on 16 vCPUs (AMD EPYC, Intel Xeon).", "levels of the glass in the DFT code, once with HSE06 and twice with dielectric-dependent PBE0, 6 runs (140 atoms): 285 to 620 s each on 16 vCPUs (AMD EPYC, Intel Xeon).", "melt and quench of the insulator on the channel with PET-MAD, 10 runs (319 atoms): 1,240 to 3,210 s each on 16 vCPUs (AMD EPYC, Intel Xeon).", "r²SCAN relaxation of the stack in the DFT code, 10 runs (409 atoms): 488 to 840 s each on 16 vCPUs (AMD EPYC)."]}